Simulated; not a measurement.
{"formula": "V2IrPd", "space_group": "P4/mmm", "property": "magnetic moments under pressure", "method": {"name": "r²SCAN, from cells of slightly less and more volume with the shape and atoms relaxed, at 0 K", "program": "dft", "known_error": "In our tests of r²SCAN on three strongly magnetic metals, the net moment's fall with pressure was within 12% of the measured one in two of them, but three times too small in YFe₂, and in 29 crystals whose d ln m/d ln V was 1 or more, another meta-GGA found no magnetic order in half, and typically differed by a factor of two in the rest."}, "notes": ["The values leave out spin–orbit coupling.", "The remaining notes are on the crystal's structure and ground state.", "r²SCAN can give a metal moments that are too large, or that the real one lacks, and can choose the wrong order."], "values": {"log_moment_slope_with_log_volume": 5.89, "hydrostatic_bulk_modulus_GPa": 210}, "structure": {"cell": {"a": 2.728, "c": 7.507}, "sites": [["V", "2g", 0, 0, 0.2402], ["Ir", "1c", 0.5, 0.5, 0], ["Pd", "1d", 0.5, 0.5, 0.5]], "relaxed_in": "r²SCAN", "starting_structure": "a calculated one from the Alexandria database"}, "ground_state": {"method": "r²SCAN", "program": "dft", "energy_above_hull_meV_per_atom": 77, "magnetic_order": "antiferromagnetic"}, "notes_on_the_results": {"notes": ["With 2% less and more volume (steps of 0.02 in ln V), and the shape and atoms relaxed, in the same magnetic order, the pressure changes by +4.41 and −4.01 GPa, which is a bulk modulus of 210 GPa. Each 1% of volume changes a by 0.37% and c by 0.27%.", "The integral of the spin density's size, which is 0.48 μB per atom, changes by −12.14% when squeezed and by +11.41% when stretched, so d ln m/d ln V is 5.89."]}, "run_times": {"this_property": ["r²SCAN relaxation in a fixed cell, 5 runs (8 atoms, 810 k-points, spin-polarised): from 11 s (1 step) to 32 s (3 steps) on 16 vCPUs, summing to 91 s."]}}